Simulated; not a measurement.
{"formula": "SrPtWO6", "space_group": "P312", "property": "refractive index and optical absorption", "method": {"name": "r²SCAN with spin–orbit coupling, by independent particles, with the shift that would give HSE06's gap without the coupling, and without excitons, local fields or phonons", "program": "dft", "known_error": "In our tests it missed 15 measured gaps of compounds of Tl, Pb or Bi by 0.4 eV on average, mostly too low, and eight refractive indices were 4% too high."}, "notes": ["Each transition is smeared by 0.1 eV, which limits how well an onset is placed.", "If this gap lies between the filled and the empty d levels of Pt, excitations within that shell can absorb light far below it.", "The onsets share the error of HSE06's gap. We have no test on such crystals, and in our tests on nine compounds of Pd, Pt or Ir without moments, none an oxide, fluoride or chloride, HSE06 missed the measured gap by 0.3 eV on average, either way.", "The remaining notes are on the crystal's structure and ground state.", "In our tests on compounds of Rh, Ir, Pd, Pt or Au with oxygen or a halogen, the gap in r²SCAN was typically 30 to 50% narrower than HSE06's, which may itself be too wide.", "With spin–orbit coupling a gap in r²SCAN is usually too narrow, so it needn't be nearer the real one than the gap without."], "structure": {"cell": {"a": 5.254, "c": 5.322}, "sites": [["Sr", "1a", 0, 0, 0], ["Pt", "1d", "1/3", "2/3", 0.5], ["W", "1f", "2/3", "1/3", 0.5], ["O", "6l", 0.3813, 0.0127, 0.2984]], "relaxed_in": "r²SCAN", "starting_structure": "a calculated one from the Alexandria database"}, "values": {"refractive_index_at_long_wavelengths": 2.18, "electronic_permittivity": 4.73, "refractive_index_at_589_nm": 2.27, "refractive_index_at_589_nm_by_polarisation": {"across c": 2.36, "along c": 2.07}, "birefringence_at_long_wavelengths": 0.241, "birefringence_at_589_nm": 0.288, "abbe_number": 16, "onset_of_direct_absorption_at_1_per_μm_eV": 3.37, "onset_above_band_gap_eV": 0.22, "onset_of_direct_absorption_at_10_per_μm_eV": 3.69, "direct_absorption_at_589_nm_per_μm": 0, "efficiency_of_an_ideal_solar_cell_0.5_μm_thick_by_direct_absorption_percent": 1.9}, "ground_state": {"method": "r²SCAN", "program": "dft", "energy_above_hull_meV_per_atom": 115, "magnetic_order": "none"}, "notes_on_the_results": {"notes": ["Every transition is moved up by 1.19 eV, which without the coupling would make the least direct gap 3.48 eV, as in HSE06. The coupling narrows r²SCAN's least direct gap by 0.32 eV, to 1.97 eV, which the shift makes 3.16 eV. It narrows r²SCAN's band gap by 0.26 eV, and the same change turns the 3.42 eV in HSE06 into 3.16 eV.", "Some polarisation reaches 1 per μm at 3.32 eV, and at 3.43 eV all of them do, a spread of 0.11 eV. By axis, it is first reached at 3.43 eV across c and 3.32 eV along c.", "Up to 10 eV, the mean ε₂, smoothed by 0.1 eV, has peaks of 4.3 at 4.1 eV, 6.0 at 6.0 eV and 5.9 at 6.8 eV.", "Sunlight (AM1.5G) offers 1.2 mA/cm² above the band gap of 3.16 eV, of which a film 500 nm thick on a mirror, with no reflection at its front, absorbs 0.7. With only the radiative loss of a perfect absorber with that gap, a film's efficiency would be 1.9%.", "Without the coupling, by the same functional and shift, absorption would reach 1 per μm at 3.50 eV, which is 0.08 eV above its band gap of 3.42 eV; the spread between polarisations would be 0.10 eV; the index at 589 nm would be 2.27; the Abbe number would be 16.2; a film's efficiency would be 1.2%."]}, "run_times": {"this_property": ["r²SCAN single point (9 atoms, 81 k-points): 5 s on 4 vCPUs (AMD EPYC).", "HSE06 single point with band energies (9 atoms, 81 k-points, bands at 7 k-points): 23 s on 16 vCPUs (AMD EPYC).", "r²SCAN+SOC single point with band energies (9 atoms, 81 k-points, with a search for the band edges over many further k-points): 9 s on 16 vCPUs (AMD EPYC).", "r²SCAN+SOC single point with independent-particle optics (9 atoms, 5×5×5 k-mesh, 25×25×25 k-mesh for the optics, 164 bands): 9.5 min on 16 vCPUs (AMD EPYC).", "r²SCAN single point with independent-particle optics (9 atoms, 5×5×5 k-mesh, 25×25×25 k-mesh for the optics, 82 bands): 93 s on 16 vCPUs (AMD EPYC).", "r²SCAN single point with independent-particle optics (9 atoms, 150 k-points, 75-point k-mesh for the optics, 82 bands, k·p interpolation between the k-points): 38 s on 4 vCPUs (AMD EPYC).", "Together these used 3.1 vCPU-hours."]}}